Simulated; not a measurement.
{"formula": "MgZrIn2", "space_group": "Cmmm", "property": "Bader charges", "method": {"name": "r²SCAN, with Bader's analysis of the density", "program": "our DFT code", "known_error": "In our tests on over 100 crystals, our DFT code's and VASP's mean charges of an element differed by 0.01 e in the median, and by about 0.3 e at most, in perchlorates, where our DFT code's match a calculation with all the electrons."}, "notes": ["A Bader charge is not an oxidation state: in a salt it's usually smaller, and in an alloy it also counts how the atoms share the space.", "Our own script averages the atoms' charges, and gives any maximum of the density on a bond between two like atoms of a non-metal or metalloid to those atoms.", "Electrons between the atoms, as in an electride, count as an atom's unless the density has a maximum there."], "values": {"mean_charges_e": {"Mg": 1.44, "Zr": 0.8, "In": -1.12}, "mean_basin_volumes_Å3": {"Mg": 7.7, "Zr": 19.8, "In": 30.2}}, "structure": {"cell": {"a": 6.312, "b": 8.858, "c": 3.145}, "sites": [["Mg", "2a", 0, 0, 0], ["Zr", "2b", 0.5, 0, 0], ["In", "4f", 0.25, 0.25, 0.5]], "relaxed_in": "r²SCAN", "starting_structure": "a calculated one from the Alexandria database"}, "ground_state": {"method": "r²SCAN", "program": "our DFT code", "energy_above_hull_meV_per_atom": 71, "magnetic_order": "none"}, "notes_on_the_results": {"notes": ["The remaining notes are on the crystal's structure and ground state.", "The crystal lies 71 meV per atom above another structure of this formula, one from Alexandria in space group P4/mmm."]}, "run_times": {"this_property": ["Our DFT code, r²SCAN single point with Bader charges (4 atoms, 2,448 k-points): 20 s on 4 vCPUs (Intel Xeon)."]}}